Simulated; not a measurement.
{"formula": "ScCu2", "space_group": "I4/mmm", "property": "relaxed structure and ground state", "method": {"name": "r²SCAN0", "program": "dft", "in_general": "The crystal is relaxed with density functional theory in a plane-wave PAW code, using r²SCAN0, a hybrid of r²SCAN with a quarter of exact exchange, with spin. DFT starts from a learned potential's guess (PET-MAD or PET-OMat) where that lies near the starting structure, and from the starting structure too where the guess goes far. A few collinear magnetic orders are tried wherever a moment survives, and the relaxation keeps the starting symmetry unless such an order lowers it. All this is at 0 K, for perfectly ordered crystals, without zero-point energy, spin–orbit coupling, a Hubbard U or long-range dispersion forces. Here r²SCAN relaxes each crystal first and searches its magnetic orders. r²SCAN0 then relaxes it again on a coarser k-mesh, and its energy is corrected to the usual mesh by the change that r²SCAN shows between the two. In HSE06, where we tested it, that leaves an error of about 2 meV per atom in an insulator, and up to 20 in a metal. Where both functionals give a crystal no moments and a gap of over 0.15 eV, and r²SCAN shows that the coarser mesh displaces its structure, that is corrected in the same way."}, "notes": ["r²SCAN0 began from r²SCAN's result, and ran on a coarser k-mesh. Its energy is corrected to the usual mesh by the change that r²SCAN shows between the two, which in a metal leaves it uncertain by 5 to 20 meV per atom."], "values": {"volume_Å3_per_atom": 14.95, "density_g_per_cm3": 6.37, "formation_energy_eV_per_atom": -0.25, "band_gap_eV": 0.0, "magnetic_order": "none"}, "structure": {"cell": {"a": 3.278, "c": 8.351}, "sites": [["Sc", "2a", 0, 0, 0], ["Cu", "4e", 0, 0, 0.3251]], "relaxed_in": "r²SCAN0", "starting_structure": "a calculated one from the Materials Project", "before_relaxation": {"space_group": "I4/mmm", "cell": {"a": 3.276, "c": 8.326}, "sites": [["Sc", "2a", 0, 0, 0], ["Cu", "4e", 0, 0, 0.3262]]}}, "notes_on_the_results": {"notes": ["Relaxed ScCu₂: space group I4/mmm, 3 atoms in the primitive cell, 14.95 Å³ per atom, 6.37 g/cm³", "Neighbours: Sc has 10 Cu (2 at 2.72 and 8 at 2.74 Å) and 4 Sc at 3.28 Å. Cu has 5 Cu (4 at 2.64 and 1 at 2.92 Å) and 5 Sc (1 at 2.72 and 4 at 2.74 Å).", "Formation energy: −0.250 eV per atom, from hcp Sc (space group P6_3/mmc, ferromagnetic in the lowest state that our search found in r²SCAN0, unlike the real metal) and fcc Cu (space group Fm-3m).", "Magnetism: no moments. No lower state with moments came from a search in r²SCAN.", "r²SCAN had relaxed the crystal to 14.83 Å³ per atom.", "Band gap (r²SCAN0): none, so it is a metal."]}, "run_times": {"this_calculation": ["r²SCAN single point, 6 runs (3 atoms): from 3 s (200 k-points, spin-polarised) to 11 s (864 k-points, spin-polarised, light settings) on 4 vCPUs, summing to 34 s.", "r²SCAN relaxation, 2 runs (3 atoms): 5 s (864 k-points, 7 steps) and 15 s (4,800 k-points, 5 steps) on 4 vCPUs.", "r²SCAN0 relaxation (3 atoms, 512 k-points, 3 steps): 34 min on 16 vCPUs (AMD EPYC).", "Together these used 9.1 vCPU-hours."]}}